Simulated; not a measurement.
{"formula": "GaAl2Te3", "space_group": "C2/m", "property": "orbital make-up of the electronic states", "method": {"name": "r²SCAN+rVV10, with Löwdin's projections of the states", "program": "our DFT code", "known_error": "In our tests on 61 crystals, our DFT code and VASP agreed within 0.05 eV on a centre and 1 point on a share nine times in ten, but another choice of orbitals often changes a share by 10 to 60% of itself, and typically moves a centre by 0.1 eV, or by 0.3 for an early metal's d and 0.7 for a metal's p."}, "notes": ["Our DFT code projects the states on free atoms' orbitals, made orthogonal by Löwdin's method, and our own script averages over energy, so counts and shares are approximate.", "A shell's centre is the mean energy of the middle 80% of its filled states, over all its element's atoms, and its marks are the means around their 10% and 90% points. Its count includes its share of the bonds, so a formally empty shell has one too.", "Energies are from the valence-band top, and states are counted down to −17 eV. A shell may have gaps between its marks, so its centre is a mean and needn't be a level. Weight in a distant band can pull a mark far out, and the centre too.", "The shares of the highest filled and the lowest empty state are means over any states that are degenerate with them. Those within 0.3 eV can differ, since a flatter band nearby can outweigh that state.", "The rest of the states lies in shells that aren't named, such as most elements' outer s, or in no orbital, as between the atoms.", "These states are calculated without spin–orbit coupling, which would split Te 5p.", "The remaining notes are on the crystal's structure and ground state.", "The gap in r²SCAN+rVV10 is typically 20 to 30% too narrow, by our tests."], "caution": "The crystal's structure or ground state is in some doubt; see the notes after the results.", "values": {"filled_shells": {"Ga 4s": {"electrons_per_atom": 1.2, "centre_eV": -6.48, "lower_mark_eV": -10.9, "upper_mark_eV": -3.2}, "Ga 4p": {"electrons_per_atom": 1.9, "centre_eV": null, "lower_mark_eV": null, "upper_mark_eV": -1.0}, "Al 3p": {"electrons_per_atom": 1.9, "centre_eV": null, "lower_mark_eV": null, "upper_mark_eV": -0.8}, "Te 5s": {"electrons_per_atom": 1.7, "centre_eV": -11.08, "lower_mark_eV": -12.0, "upper_mark_eV": -6.4}, "Te 5p": {"electrons_per_atom": 4.3, "centre_eV": -2.64, "lower_mark_eV": -5.3, "upper_mark_eV": -1.0}}, "shares_within_0.3_eV_of_the_valence_band_top_percent": {"Te 5p": 62, "Al 3p": 22, "Ga 4p": 4, "Te 5s": 2, "Ga 4s": 2, "the rest": 9}, "shares_within_0.3_eV_of_the_conduction_band_bottom_percent": {"Te 5p": 35, "Ga 4s": 32, "Al 3p": 13, "Ga 4p": 5, "Te 5s": 4, "the rest": 11}, "shares_of_the_highest_filled_state_percent": {"Te 5p": 67, "Al 3p": 17, "Ga 4p": 5, "Ga 4s": 2, "Te 5s": 2, "the rest": 6}, "shares_of_the_lowest_empty_state_percent": {"Ga 4s": 31, "Te 5p": 31, "Al 3p": 15, "Ga 4p": 9, "Te 5s": 8, "the rest": 6}}, "structure": {"cell": {"a": 17.944, "b": 4.093, "c": 10.714, "beta": 107.78}, "sites": [["Ga", "4i", 0.0635, 0, 0.0833], ["Al", "4i", 0.2565, 0, 0.6974], ["Al", "4i", 0.3602, 0, 0.5807], ["Te", "4i", 0.0433, 0, 0.3218], ["Te", "4i", 0.3425, 0, 0.3251], ["Te", "4i", 0.3469, 0, 0.9466]], "relaxed_in": "r²SCAN+rVV10", "starting_structure": "a calculated one from the Open Quantum Materials Database"}, "ground_state": {"method": "r²SCAN+rVV10", "program": "our DFT code", "energy_above_hull_meV_per_atom": 10, "magnetic_order": "none"}, "notes_on_the_results": {"notes": ["Part of Ga 4p lies far down, among the s bands, which pull its lower mark down to −11.3 eV, and can pull its centre too, which comes out at −3.91 eV, so neither is given as a value.", "Part of Al 3p lies far down, among the s bands, which pull its lower mark down to −11.4 eV, and can pull its centre too, which comes out at −3.86 eV, so neither is given as a value.", "The remaining notes are on the crystal's structure and ground state.", "Another structure of this formula, one from OQMD in space group C2/m too but with its atoms arranged differently, lies 10 meV per atom below the crystal."]}, "run_times": {"this_property": ["Our DFT code, r²SCAN+rVV10 single point with density of states (12 atoms, 147 k-points, 1,176-point k-mesh for the density of states): 54 s on 16 vCPUs (AMD EPYC)."]}}